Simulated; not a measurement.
{"formula": "CsCu2AtCl2", "space_group": "P2_1/m", "property": "refractive index and optical absorption", "method": {"name": "r²SCAN+rVV10 by independent particles, moved to HSE06's gap, without excitons, local fields, phonons or spin–orbit coupling", "program": "dft", "known_error": "In our tests on 54 crystals with direct gaps over 1.2 eV, it missed the refractive index measured below the gap by 3% on average, while Abbe numbers were about a quarter too high, and absorption near the edge was often only half the measured."}, "notes": ["If p, d or f levels of At form a band edge, spin–orbit coupling mixes them, which can brighten a weak or forbidden transition, though not one that parity forbids, and can shrink the spread between polarisations.", "The onsets rest on HSE06's gap, which is too narrow in such halides, and leave out excitons, which lower a real edge and so take back part of that error. In our tests on five, that gap lay from 1.5 eV under the measured edge of absorption to 0.3 above it.", "The remaining notes are on the crystal's structure and ground state.", "Nearly all the compounds of At from which the hull is built are copies of like elements' compounds, so a missing competing phase is likelier than usual.", "Spin–orbit coupling, left out unless a result names it, is strong in At. In our r²SCAN tests it raised four astatides' formation energies by 0.2 eV per At atom, lowered KAtF₄'s by as much, and narrowed the astatides' gaps by up to 0.9 eV.", "r²SCAN+rVV10 puts Cu's and Ag's filled d levels too high, so such a compound's gap is typically 1 to 2 eV too narrow, and can close.", "With spin–orbit coupling a gap in r²SCAN+rVV10 is usually too narrow, so it needn't be nearer the real one than the gap without."], "caution": "Some of these results are doubtful; see the notes after them.", "values": {"refractive_index_at_long_wavelengths": 2.01, "electronic_permittivity": 4.03, "refractive_index_at_589_nm": 2.08, "refractive_index_at_589_nm_by_polarisation": {"at 38° from c": 2.02, "along b": 2.06, "at 17° from a": 2.16}, "birefringence_at_long_wavelengths": 0.106, "birefringence_at_589_nm": 0.142, "abbe_number": 18, "onset_of_direct_absorption_at_1_per_μm_eV": 3.31, "onset_above_band_gap_eV": 0.28, "onset_of_direct_absorption_at_10_per_μm_eV": 3.96, "direct_absorption_at_589_nm_per_μm": 0, "efficiency_of_an_ideal_solar_cell_0.5_μm_thick_by_direct_absorption_percent": 2.5}, "structure": {"cell": {"a": 7.365, "b": 5.473, "c": 8.98, "beta": 111.35}, "sites": [["Cs", "2e", 0.1748, 0.25, 0.3802], ["Cu", "4f", 0.3903, 0.5072, 0.8571], ["At", "2e", 0.7302, 0.25, 0.924], ["Cl", "2e", 0.1173, 0.25, 0.7431], ["Cl", "2e", 0.6382, 0.25, 0.3676]], "relaxed_in": "r²SCAN+rVV10", "starting_structure": "a guess, made by putting other elements into another crystal's structure, with its cell estimated from like compounds, by learned potentials and a fit to DFT's volumes"}, "ground_state": {"method": "r²SCAN+rVV10", "program": "dft", "energy_above_hull_meV_per_atom": 0, "magnetic_order": "none"}, "notes_on_the_results": {"notes": ["Every transition is moved up by 1.01 eV, which makes the least direct gap 3.03 eV, as in HSE06. That is also its band gap.", "The transition across r²SCAN+rVV10's least direct gap, at Γ, is weak: its Kane energy 2|p|²/m is 0.31 eV, as a mean over polarisations. The first transition at that point whose mean Kane energy is 1 eV or more lies 0.46 eV higher.", "Some polarisation reaches 1 per μm at 3.14 eV, and at 3.66 eV all of them do, a spread of 0.52 eV. The first polarisation lies at 47° from a and the last at 35° from c, 29° apart.", "Up to 10 eV, the mean ε₂, smoothed by 0.1 eV, has peaks of 2.8 at 4.3 eV, 4.6 at 7.3 eV, 4.8 at 8.3 eV and 4.8 at 9.3 eV.", "Sunlight (AM1.5G) offers 1.7 mA/cm² above the band gap of 3.03 eV, of which a film 500 nm thick on a mirror, with no reflection at its front, absorbs 1.0. With only the radiative loss of a perfect absorber with that gap, a film's efficiency would be 2.5%.", "Spin–orbit coupling, which is left out, narrows the least direct gap by 0.38 eV, and may move the onsets by as much. The Abbe number would be lower, with the edge so near to blue light. A solar cell's efficiency could be far from this one."]}, "run_times": {"this_property": ["HSE06 single point with band energies (12 atoms, 45 k-points, bands at 7 k-points): 72 s on 16 vCPUs (Intel Xeon).", "r²SCAN+rVV10 single point with independent-particle optics, 2 runs (12 atoms, 54 k-points): 75 s (1 k-point for the optics, 23 empty bands) and 21 min (61 empty bands, k·p interpolation between the k-points) on 4 vCPUs (Intel Xeon).", "Together these used 1.8 vCPU-hours."]}}